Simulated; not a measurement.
{"formula": "Mn5Rh6Zn", "space_group": "Immm", "property": "plasma frequency and Fermi velocity", "method": {"name": "r²SCAN", "program": "The DFT code and BoltzTraP2 26.3.1", "known_error": "In our tests on 28 metals, its plasma frequencies missed the measured ones by 13% in the median and were mostly too high, most of all in the magnets Fe and FeSn, at 1.7 and 2.6 times the measured."}, "notes": ["BoltzTraP2 interpolated the bands from 14012 irreducible k-points. The sums over the Fermi surface are at 300 K, without spin–orbit coupling. The plasma frequency is Drude's, unscreened. All electrons are taken to have one mean free path λ, which isn't calculated. Correlations that make electrons heavier are left out.", "These are the figures of the magnetic order that is given, and can change much with that order.", "The remaining notes are on the crystal's structure and ground state.", "r²SCAN can give a metal moments that are too large, or that the real one lacks, and can choose the wrong order.", "r²SCAN's large moments on Mn made several metals' volumes over 5% too large in our tests."], "values": {"plasma_frequency_eV": 3.42, "rms_fermi_velocity_1e5_m_per_s": 3.01, "resistivity_times_mean_free_path_1e-16_ohm_m2": 14.9, "lowest_plasma_frequency_eV": 2.12, "highest_plasma_frequency_eV": 4.33, "resistivity_times_mean_free_path_along_best_axis_1e-16_ohm_m2": 9.59, "resistivity_times_mean_free_path_along_worst_axis_1e-16_ohm_m2": 31.4}, "structure": {"cell": {"a": 4.239, "b": 6.131, "c": 12.763}, "sites": [["Mn", "2a", 0, 0, 0], ["Mn", "4i", 0, 0, 0.334], ["Mn", "4j", 0.5, 0, 0.1655], ["Rh", "4h", 0, 0.2491, 0.5], ["Rh", "8l", 0, 0.2498, 0.168], ["Zn", "2d", 0.5, 0, 0.5]], "relaxed_in": "r²SCAN", "starting_structure": "a calculated one from the Alexandria database"}, "ground_state": {"method": "r²SCAN", "program": "dft", "energy_above_hull_meV_per_atom": 2, "magnetic_order": "antiferromagnetic"}, "notes_on_the_results": {"notes": ["The plasma frequency is 4.33 eV along b, 3.43 along a and 2.12 along c, with a root mean square of 3.42. On their own k-mesh, these sums have 0.68 states per eV and atom at the Fermi level.", "The resistivity times λ is 9.59 × 10⁻¹⁶ Ω m² along b, 15.4 along a and 31.4 along c, with a harmonic mean of 14.9."]}, "run_times": {"this_property": ["r²SCAN single point with band energies, 110 runs (24 atoms, 288 k-points, spin-polarised): from 56 s to 6.5 min (both of those: bands at 234 k-points) on 16 vCPUs, summing to 4.7 h.", "BoltzTraP2, band interpolation and Boltzmann transport, 5 runs (24 atoms): from 6 s (30 bands, 50 irreducible k-points) to 32 s (32 bands, 1,881 irreducible k-points) on 4 vCPUs (AMD EPYC), summing to 64 s.", "BoltzTraP2, band interpolation and Boltzmann transport, 2 runs (24 atoms, 32 bands): 93 s (5,126 irreducible k-points) and 14 min (14,012 irreducible k-points) on 32 vCPUs (AMD EPYC).", "Together these used 83 vCPU-hours."]}}